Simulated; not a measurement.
{"series": "recombinative desorption, as the site's atoms change (reaction: F* + H* → HF(g); crystal: Si; face: (001)-2×1; cover of the other sites: H; site: the two atoms of one dimer)", "what_changes": "the site's atoms", "about": "These values are gathered from the members' own records, and the series may have further members that aren't given here. A pair of members is compared in the methods that have both. The methods disagree on it if two put it in opposite orders, each by more than any stated margin, and it's otherwise too close to tell if one is within that margin. Signs are counted likewise. A percentage is null where the mean size is within the margin. Agreement between methods doesn't show that they're right.", "quantities": [{"quantity": "the barrier from the lowest earlier minimum on the surface to the saddle, in eV", "methods_and_checks": ["Plane-wave PAW DFT on slabs in VASP 6.6.1, with no zero-point terms. A learned potential proposed the structures, r²SCAN+rVV10 converged them, and any other method is a single point on those. This sort of step missed our check against measurements. Against 6 measured barriers to the desorption of H₂ from Si, Ge and diamond, and of HCl and HBr from Ge, with zero-point terms added and the lowest of our mechanisms for each, r²SCAN+rVV10 was off by 0.33 eV on average (15% of their mean size), and too high in 4. On the same structures the error was 0.34 eV (15%) in HSE06-D3(BJ), 0.43 eV (19%) in rev-vdW-DF2, 0.49 eV (21%) in RPBE. Of 8 differences over 0.3 eV between those cases, r²SCAN+rVV10 had the right sign in 8, and was off by 0.63 eV (39%) on average. Most of the references rest on desorption peaks with an assumed prefactor, and are uncertain by about 15%. The largest misses, on diamond, are each for one mechanism. These checks, and any counts of repeated searches, are from calculations in our DFT code, another code. On our DFT code's structures for 81 cases, VASP's barriers and energies differed from that code's by a mean 0.016 eV in r²SCAN+rVV10 (1.4% of their mean size), by 0.009 eV or less in HSE06-D3(BJ) and RPBE (under 1%), and by 0.031 eV in rev-vdW-DF2 (3%). In the 38 quickest of 64 cases that were repeated whole, r²SCAN+rVV10's values differed by a median 0.013 eV (1%). But three of those searches ended with another path or site, and had values up to fourfold, or 1.5 eV, apart. RPBE has no dispersion term, so can put a state that dispersion binds, as it does a large adsorbed molecule, far too high. The methods' agreement is therefore also counted without it. A value “on a cluster” is a hybrid's on the slab, corrected to the named method on a cluster that is cut from it, and so isn't independent of that hybrid's."], "members": [{"member": "at the two atoms of one dimer (Si–F and Ge–H)", "r²SCAN+rVV10": 2.55, "HSE06-D3(BJ)": 2.51, "rev-vdW-DF2": 2.29, "RPBE": 2.34, "ωB97M-V on a cluster": 2.64}, {"member": "at the two atoms of one dimer (Si–F and Si–H)", "note": "Its own record lists a doubt. Its saddle is very loose, or another motion's.", "r²SCAN+rVV10": 2.95, "CCSD(T) on a cluster": 2.96, "HSE06-D3(BJ)": 2.77, "rev-vdW-DF2": 2.67, "RPBE": 2.59, "ωB97M-V on a cluster": 2.98}], "agreement": {"margin": 0.03, "all methods but RPBE and ωB97M-V on a cluster and CCSD(T) on a cluster": {"on_each_member's_sign": {"agree": 2, "disagree": 0}, "on_each_pair's_order": {"agree": 1, "disagree": 0}}, "all methods": {"on_each_member's_sign": {"agree": 2, "disagree": 0}, "on_each_pair's_order": {"agree": 1, "disagree": 0}}, "HSE06-D3(BJ) against r²SCAN+rVV10": {"on_each_member's_sign": {"agree": 2, "disagree": 0}, "on_each_pair's_order": {"agree": 1, "disagree": 0}, "mean_difference": -0.11, "mean_absolute_difference_as_percent_of_the_mean_size": 4.0, "mean_absolute_difference_in_changes_between_members_as_percent_of_their_mean_size": 35.0}, "rev-vdW-DF2 against r²SCAN+rVV10": {"on_each_member's_sign": {"agree": 2, "disagree": 0}, "on_each_pair's_order": {"agree": 1, "disagree": 0}, "mean_difference": -0.27, "mean_absolute_difference_as_percent_of_the_mean_size": 9.8, "mean_absolute_difference_in_changes_between_members_as_percent_of_their_mean_size": 5.0}, "RPBE against r²SCAN+rVV10": {"on_each_member's_sign": {"agree": 2, "disagree": 0}, "on_each_pair's_order": {"agree": 1, "disagree": 0}, "mean_difference": -0.285, "mean_absolute_difference_as_percent_of_the_mean_size": 10.4, "mean_absolute_difference_in_changes_between_members_as_percent_of_their_mean_size": 37.5}, "ωB97M-V on a cluster against r²SCAN+rVV10": {"on_each_member's_sign": {"agree": 2, "disagree": 0}, "on_each_pair's_order": {"agree": 1, "disagree": 0}, "mean_difference": 0.06, "mean_absolute_difference_as_percent_of_the_mean_size": 2.2, "mean_absolute_difference_in_changes_between_members_as_percent_of_their_mean_size": 15.0}}}, {"quantity": "the largest rise on the whole way from the reactants to the products, any desorption included, in eV", "methods_and_checks": ["Plane-wave PAW DFT on slabs in VASP 6.6.1, with no zero-point terms. A learned potential proposed the structures, r²SCAN+rVV10 converged them, and any other method is a single point on those. This sort of step missed our check against measurements. Against 6 measured barriers to the desorption of H₂ from Si, Ge and diamond, and of HCl and HBr from Ge, with zero-point terms added and the lowest of our mechanisms for each, r²SCAN+rVV10 was off by 0.33 eV on average (15% of their mean size), and too high in 4. On the same structures the error was 0.34 eV (15%) in HSE06-D3(BJ), 0.43 eV (19%) in rev-vdW-DF2, 0.49 eV (21%) in RPBE. Of 8 differences over 0.3 eV between those cases, r²SCAN+rVV10 had the right sign in 8, and was off by 0.63 eV (39%) on average. Most of the references rest on desorption peaks with an assumed prefactor, and are uncertain by about 15%. The largest misses, on diamond, are each for one mechanism. These checks, and any counts of repeated searches, are from calculations in our DFT code, another code. On our DFT code's structures for 81 cases, VASP's barriers and energies differed from that code's by a mean 0.016 eV in r²SCAN+rVV10 (1.4% of their mean size), by 0.009 eV or less in HSE06-D3(BJ) and RPBE (under 1%), and by 0.031 eV in rev-vdW-DF2 (3%). In the 38 quickest of 64 cases that were repeated whole, r²SCAN+rVV10's values differed by a median 0.013 eV (1%). But three of those searches ended with another path or site, and had values up to fourfold, or 1.5 eV, apart. RPBE has no dispersion term, so can put a state that dispersion binds, as it does a large adsorbed molecule, far too high. The methods' agreement is therefore also counted without it. A value “on a cluster” is a hybrid's on the slab, corrected to the named method on a cluster that is cut from it, and so isn't independent of that hybrid's."], "members": [{"member": "at the two atoms of one dimer (Si–F and Ge–H)", "r²SCAN+rVV10": 2.87, "HSE06-D3(BJ)": 2.7, "rev-vdW-DF2": 2.52, "RPBE": 2.34, "ωB97M-V on a cluster": 2.9}, {"member": "at the two atoms of one dimer (Si–F and Si–H)", "note": "Its own record lists a doubt.", "r²SCAN+rVV10": 3.26, "CCSD(T) on a cluster": 3.14, "HSE06-D3(BJ)": 3.06, "rev-vdW-DF2": 2.95, "RPBE": 2.72, "ωB97M-V on a cluster": 3.26}], "agreement": {"margin": 0.03, "all methods but RPBE and ωB97M-V on a cluster and CCSD(T) on a cluster": {"on_each_member's_sign": {"agree": 2, "disagree": 0}, "on_each_pair's_order": {"agree": 1, "disagree": 0}}, "all methods": {"on_each_member's_sign": {"agree": 2, "disagree": 0}, "on_each_pair's_order": {"agree": 1, "disagree": 0}}, "HSE06-D3(BJ) against r²SCAN+rVV10": {"on_each_member's_sign": {"agree": 2, "disagree": 0}, "on_each_pair's_order": {"agree": 1, "disagree": 0}, "mean_difference": -0.185, "mean_absolute_difference_as_percent_of_the_mean_size": 6.0, "mean_absolute_difference_in_changes_between_members_as_percent_of_their_mean_size": 7.7}, "rev-vdW-DF2 against r²SCAN+rVV10": {"on_each_member's_sign": {"agree": 2, "disagree": 0}, "on_each_pair's_order": {"agree": 1, "disagree": 0}, "mean_difference": -0.33, "mean_absolute_difference_as_percent_of_the_mean_size": 10.8, "mean_absolute_difference_in_changes_between_members_as_percent_of_their_mean_size": 10.3}, "RPBE against r²SCAN+rVV10": {"on_each_member's_sign": {"agree": 2, "disagree": 0}, "on_each_pair's_order": {"agree": 1, "disagree": 0}, "mean_difference": -0.535, "mean_absolute_difference_as_percent_of_the_mean_size": 17.5, "mean_absolute_difference_in_changes_between_members_as_percent_of_their_mean_size": 2.6}, "ωB97M-V on a cluster against r²SCAN+rVV10": {"on_each_member's_sign": {"agree": 2, "disagree": 0}, "on_each_pair's_order": {"agree": 1, "disagree": 0}, "mean_difference": 0.015, "mean_absolute_difference_as_percent_of_the_mean_size": 0.5, "mean_absolute_difference_in_changes_between_members_as_percent_of_their_mean_size": 7.7}}}, {"quantity": "the reaction energy, in eV", "methods_and_checks": ["Plane-wave PAW DFT on slabs in VASP 6.6.1, with no zero-point terms. A learned potential proposed the structures, r²SCAN+rVV10 converged them, and any other method is a single point on those. This sort of step missed our check against measurements. Against 6 measured barriers to the desorption of H₂ from Si, Ge and diamond, and of HCl and HBr from Ge, with zero-point terms added and the lowest of our mechanisms for each, r²SCAN+rVV10 was off by 0.33 eV on average (15% of their mean size), and too high in 4. On the same structures the error was 0.34 eV (15%) in HSE06-D3(BJ), 0.43 eV (19%) in rev-vdW-DF2, 0.49 eV (21%) in RPBE. Of 8 differences over 0.3 eV between those cases, r²SCAN+rVV10 had the right sign in 8, and was off by 0.63 eV (39%) on average. Most of the references rest on desorption peaks with an assumed prefactor, and are uncertain by about 15%. The largest misses, on diamond, are each for one mechanism. These checks, and any counts of repeated searches, are from calculations in our DFT code, another code. On our DFT code's structures for 81 cases, VASP's barriers and energies differed from that code's by a mean 0.016 eV in r²SCAN+rVV10 (1.4% of their mean size), by 0.009 eV or less in HSE06-D3(BJ) and RPBE (under 1%), and by 0.031 eV in rev-vdW-DF2 (3%). In the 38 quickest of 64 cases that were repeated whole, r²SCAN+rVV10's values differed by a median 0.013 eV (1%). But three of those searches ended with another path or site, and had values up to fourfold, or 1.5 eV, apart. RPBE has no dispersion term, so can put a state that dispersion binds, as it does a large adsorbed molecule, far too high. The methods' agreement is therefore also counted without it. A value “on a cluster” is a hybrid's on the slab, corrected to the named method on a cluster that is cut from it, and so isn't independent of that hybrid's."], "members": [{"member": "at the two atoms of one dimer (Si–F and Ge–H)", "r²SCAN+rVV10": 2.87, "HSE06-D3(BJ)": 2.7, "rev-vdW-DF2": 2.52, "RPBE": 2.27, "ωB97M-V on a cluster": 2.9}, {"member": "at the two atoms of one dimer (Si–F and Si–H)", "note": "Its own record lists a doubt.", "r²SCAN+rVV10": 3.26, "CCSD(T) on a cluster": 3.14, "HSE06-D3(BJ)": 3.06, "rev-vdW-DF2": 2.95, "RPBE": 2.72, "ωB97M-V on a cluster": 3.26}], "agreement": {"margin": 0.03, "all methods but RPBE and ωB97M-V on a cluster and CCSD(T) on a cluster": {"on_each_member's_sign": {"agree": 2, "disagree": 0}, "on_each_pair's_order": {"agree": 1, "disagree": 0}}, "all methods": {"on_each_member's_sign": {"agree": 2, "disagree": 0}, "on_each_pair's_order": {"agree": 1, "disagree": 0}}, "HSE06-D3(BJ) against r²SCAN+rVV10": {"on_each_member's_sign": {"agree": 2, "disagree": 0}, "on_each_pair's_order": {"agree": 1, "disagree": 0}, "mean_difference": -0.185, "mean_absolute_difference_as_percent_of_the_mean_size": 6.0, "mean_absolute_difference_in_changes_between_members_as_percent_of_their_mean_size": 7.7}, "rev-vdW-DF2 against r²SCAN+rVV10": {"on_each_member's_sign": {"agree": 2, "disagree": 0}, "on_each_pair's_order": {"agree": 1, "disagree": 0}, "mean_difference": -0.33, "mean_absolute_difference_as_percent_of_the_mean_size": 10.8, "mean_absolute_difference_in_changes_between_members_as_percent_of_their_mean_size": 10.3}, "RPBE against r²SCAN+rVV10": {"on_each_member's_sign": {"agree": 2, "disagree": 0}, "on_each_pair's_order": {"agree": 1, "disagree": 0}, "mean_difference": -0.57, "mean_absolute_difference_as_percent_of_the_mean_size": 18.6, "mean_absolute_difference_in_changes_between_members_as_percent_of_their_mean_size": 15.4}, "ωB97M-V on a cluster against r²SCAN+rVV10": {"on_each_member's_sign": {"agree": 2, "disagree": 0}, "on_each_pair's_order": {"agree": 1, "disagree": 0}, "mean_difference": 0.015, "mean_absolute_difference_as_percent_of_the_mean_size": 0.5, "mean_absolute_difference_in_changes_between_members_as_percent_of_their_mean_size": 7.7}}}]}